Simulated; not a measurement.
{"formula": "Tl2AgCaCl5", "space_group": "Cmc2_1", "property": "refractive index and optical absorption", "method": {"name": "r²SCAN+rVV10 by independent particles, moved to HSE06's gap, without excitons, local fields, phonons or spin–orbit coupling", "program": "dft", "known_error": "In our tests on 54 crystals with direct gaps over 1.2 eV, it missed the refractive index measured below the gap by 3% on average, while Abbe numbers were about a quarter too high, and absorption near the edge was often only half the measured."}, "notes": ["If p, d or f levels of Tl form a band edge, spin–orbit coupling mixes them, which can brighten a weak or forbidden transition, though not one that parity forbids, and can shrink the spread between polarisations.", "The onsets share the error of HSE06's gap. In our tests on ten halides of Tl or Pb, HSE06 without spin–orbit coupling missed the measured gap by 0.3 eV on average, either way.", "In our tests on five halides of Tl or Pb, HSE06's gap with the coupling was 0.4 to 1.0 eV narrower than the measured one.", "The remaining notes are on the crystal's structure and ground state.", "r²SCAN+rVV10 puts Cu's and Ag's filled d levels too high, so such a compound's gap is typically 1 to 2 eV too narrow, and can close.", "With spin–orbit coupling a gap in r²SCAN+rVV10 is usually too narrow, so it needn't be nearer the real one than the gap without."], "caution": "Some of these results are doubtful; see the notes after them.", "structure": {"cell": {"a": 4.131, "b": 17.944, "c": 13.118}, "sites": [["Tl", "4a", 0, 0.1086, 0], ["Tl", "4a", 0, 0.1299, 0.3842], ["Ag", "4a", 0, 0.4898, 0.2276], ["Ca", "4a", 0, 0.2051, 0.6798], ["Cl", "4a", 0, 0.0563, 0.6331], ["Cl", "4a", 0, 0.2854, 0.0415], ["Cl", "4a", 0, 0.3092, 0.3168], ["Cl", "4a", 0, 0.3573, 0.6882], ["Cl", "4a", 0, 0.4952, 0.9171]], "relaxed_in": "r²SCAN+rVV10", "starting_structure": "a calculated one from the Alexandria database"}, "values": {"refractive_index_at_long_wavelengths": 1.96, "electronic_permittivity": 3.84, "refractive_index_at_589_nm": 2.01, "refractive_index_at_589_nm_by_polarisation": {"along a": 2.02, "along b": 2.02, "along c": 2.0}, "birefringence_at_long_wavelengths": 0.023, "birefringence_at_589_nm": 0.027, "abbe_number": 25, "onset_of_direct_absorption_at_1_per_μm_eV": 4.32, "onset_above_band_gap_eV": 0.34, "onset_of_direct_absorption_at_10_per_μm_eV": 4.8, "direct_absorption_at_589_nm_per_μm": 0, "efficiency_of_an_ideal_solar_cell_0.5_μm_thick_by_direct_absorption_percent": 0.0}, "ground_state": {"method": "r²SCAN+rVV10", "program": "dft", "energy_above_hull_meV_per_atom": 16, "magnetic_order": "none"}, "notes_on_the_results": {"notes": ["Every transition is moved up by 0.62 eV, which makes the least direct gap 4.29 eV, as in HSE06. The band gap in HSE06 is 3.99 eV, and without phonons nothing is absorbed between the two.", "The transition across r²SCAN+rVV10's least direct gap, at Γ, is forbidden or nearly so: its Kane energy 2|p|²/m is under 0.01 eV. The first transition at that point whose mean Kane energy is 1 eV or more lies 0.75 eV higher.", "Some polarisation reaches 1 per μm at 4.31 eV, and at 4.49 eV all of them do, a spread of 0.18 eV. By axis, it is first reached at 4.31 eV along a, 4.49 eV along b and 4.33 eV along c.", "Up to 11 eV, the mean ε₂, smoothed by 0.1 eV, has a peak of 5.7 at 7.3 eV.", "Spin–orbit coupling, which is left out, narrows the least direct gap by 0.27 eV, and may move the onsets by as much.", "The remaining notes are on the crystal's structure and ground state.", "The crystal's relaxation moved far from the starting structure."]}, "run_times": {"this_property": ["HSE06 single point with band energies (18 atoms, 12 k-points, bands at 4 k-points): 52 s on 16 vCPUs (Intel Xeon).", "r²SCAN+rVV10 single point with independent-particle optics (18 atoms, 40 k-points, 20-point k-mesh for the optics, 187 bands, k·p interpolation between the k-points): 4.3 min on 4 vCPUs (Intel Xeon).", "r²SCAN+rVV10 single point with independent-particle optics (18 atoms, 40 k-points, 1 k-point for the optics, 53 empty bands): 2.0 min on 4 vCPUs (Intel Xeon).", "Together these used 39 vCPU-minutes."]}}